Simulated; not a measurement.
{"formula": "TbRhO3", "space_group": "Pnma", "property": "infrared spectrum", "method": {"name": "r²SCAN, from the harmonic vibrations at Γ and the Born charges", "program": "our DFT code", "known_error": "In our tests of r²SCAN on 200 measured infrared and Raman lines of 41 crystals, half of the frequencies were within 1.6% and nine in ten within 7%, soft ones worst, but no intensity was compared with a measurement; none of those tests used our PAW files with 4f in the core."}, "notes": ["By symmetry, the optical modes are 7Ag + 5B1g + 7B2g + 5B3g, seen in Raman spectra alone; 9B1u + 7B2u + 9B3u, seen in infrared spectra alone; and 8Au, seen in neither.", "Only a few kinds of bond are examined in naming a mode's motion, so it may also stretch others.", "The lines are at their harmonic, transverse frequencies. Stability away from Γ wasn't calculated. Intensities are areas, averaged over directions and for a mole of the formula as it's written. A relative one has the largest as 100, and is null where symmetry forbids the line. Brackets give the direction of the field that is absorbed. Only the main shares of the kinetic energy are given.", "The remaining notes are on the crystal's structure and ground state.", "Tb is calculated as trivalent, with its 4f electrons held in the core, so their moment and levels are left out. Its PAW file is pslibrary's, regenerated with an added f projector that was set by agreement with VASP.", "Tb's filled 4f level can really lie above the anions' bands, and narrow the gap greatly.", "In our tests on compounds of Rh, Ir, Pd, Pt or Au with oxygen or a halogen, the gap in r²SCAN was typically 30 to 50% narrower than HSE06's, which may itself be too wide."], "values": {"infrared_active_lines": 25, "strongest_line_cm-1": 580, "its_intensity_km_per_mol": 616, "total_intensity_km_per_mol": 3097, "highest_polar_longitudinal_frequency_cm-1": 648, "lines": [{"frequency_cm-1": 68, "symmetry": "Au", "relative_intensity": null, "raman_active": false, "kinetic_energy": "Tb 72%, O 15%"}, {"frequency_cm-1": 99, "symmetry": "B2g", "relative_intensity": null, "raman_active": true, "kinetic_energy": "Tb 96%"}, {"frequency_cm-1": 106, "symmetry": "Ag", "relative_intensity": null, "raman_active": true, "kinetic_energy": "Tb 95%"}, {"frequency_cm-1": 114, "symmetry": "B3u (∥ a)", "relative_intensity": 1, "raman_active": false, "kinetic_energy": "Tb 79%, Rh 16%"}, {"frequency_cm-1": 116, "symmetry": "B1g", "relative_intensity": null, "raman_active": true, "kinetic_energy": "Tb 71%, O 29%"}, {"frequency_cm-1": 125, "symmetry": "B3g", "relative_intensity": null, "raman_active": true, "kinetic_energy": "Tb 96%"}, {"frequency_cm-1": 132, "symmetry": "B1u (∥ c)", "relative_intensity": 2, "raman_active": false, "kinetic_energy": "Tb 72%, Rh 22%"}, {"frequency_cm-1": 137, "symmetry": "Au", "relative_intensity": null, "raman_active": false, "kinetic_energy": "Rh 65%, Tb 19%, O 16%"}, {"frequency_cm-1": 143, "symmetry": "Ag", "relative_intensity": null, "raman_active": true, "kinetic_energy": "Tb 95%"}, {"frequency_cm-1": 147, "symmetry": "B2u (∥ b)", "relative_intensity": 13, "raman_active": false, "kinetic_energy": "Rh 52%, O 26%, Tb 22%"}, {"frequency_cm-1": 153, "symmetry": "B1u (∥ c)", "relative_intensity": 24, "raman_active": false, "kinetic_energy": "Tb 51%, Rh 38%"}, {"frequency_cm-1": 162, "symmetry": "B2u (∥ b)", "relative_intensity": 13, "raman_active": false, "kinetic_energy": "Rh 63%, Tb 25%"}, {"frequency_cm-1": 167, "symmetry": "Au", "relative_intensity": null, "raman_active": false, "kinetic_energy": "Rh 82%, O 16%"}, {"frequency_cm-1": 174, "symmetry": "B2g", "relative_intensity": null, "raman_active": true, "kinetic_energy": "Tb 98%"}, {"frequency_cm-1": 176, "symmetry": "B3u (∥ a)", "relative_intensity": 15, "raman_active": false, "kinetic_energy": "Rh 49%, Tb 43%"}, {"frequency_cm-1": 227, "symmetry": "Au", "relative_intensity": null, "raman_active": false, "kinetic_energy": "O 86%"}, {"frequency_cm-1": 232, "symmetry": "B3u (∥ a)", "relative_intensity": 0, "raman_active": false, "kinetic_energy": "Rh 88%"}, {"frequency_cm-1": 247, "symmetry": "B2u (∥ b)", "relative_intensity": 18, "raman_active": false, "kinetic_energy": "O 81%, Rh 19%"}, {"frequency_cm-1": 250, "symmetry": "B3u (∥ a)", "relative_intensity": 1, "raman_active": false, "kinetic_energy": "Rh 65%, Tb 23%"}, {"frequency_cm-1": 252, "symmetry": "B1u (∥ c)", "relative_intensity": 5, "raman_active": false, "kinetic_energy": "Rh 90%"}, {"frequency_cm-1": 257, "symmetry": "B1g", "relative_intensity": null, "raman_active": true, "kinetic_energy": "O 75%, Tb 25%"}, {"frequency_cm-1": 257, "symmetry": "B3g", "relative_intensity": null, "raman_active": true, "kinetic_energy": "O 97%"}, {"frequency_cm-1": 258, "symmetry": "B2u (∥ b)", "relative_intensity": 4, "raman_active": false, "kinetic_energy": "Rh 96%"}, {"frequency_cm-1": 271, "symmetry": "B1u (∥ c)", "relative_intensity": 6, "raman_active": false, "kinetic_energy": "O 81%, Rh 17%"}, {"frequency_cm-1": 274, "symmetry": "Au", "relative_intensity": null, "raman_active": false, "kinetic_energy": "Rh 94%"}, {"frequency_cm-1": 274, "symmetry": "Ag", "relative_intensity": null, "raman_active": true, "kinetic_energy": "O 97%"}, {"frequency_cm-1": 282, "symmetry": "B1u (∥ c)", "relative_intensity": 2, "raman_active": false, "kinetic_energy": "Rh 66%, O 20%"}, {"frequency_cm-1": 317, "symmetry": "B3u (∥ a)", "relative_intensity": 10, "raman_active": false, "kinetic_energy": "O 94%"}, {"frequency_cm-1": 322, "symmetry": "B2g", "relative_intensity": null, "raman_active": true, "kinetic_energy": "O 98%"}, {"frequency_cm-1": 350, "symmetry": "Ag", "relative_intensity": null, "raman_active": true, "kinetic_energy": "O 97%"}, {"frequency_cm-1": 394, "symmetry": "B2g", "relative_intensity": null, "raman_active": true, "kinetic_energy": "O 98%"}, {"frequency_cm-1": 425, "symmetry": "B3u (∥ a)", "relative_intensity": 19, "raman_active": false, "kinetic_energy": "O 88%"}, {"frequency_cm-1": 435, "symmetry": "B1g", "relative_intensity": null, "raman_active": true, "kinetic_energy": "O 96%"}, {"frequency_cm-1": 449, "symmetry": "Ag", "relative_intensity": null, "raman_active": true, "kinetic_energy": "O 98%"}, {"frequency_cm-1": 457, "symmetry": "B1u (∥ c)", "relative_intensity": 6, "raman_active": false, "kinetic_energy": "O 89%"}, {"frequency_cm-1": 477, "symmetry": "B3g", "relative_intensity": null, "raman_active": true, "kinetic_energy": "O 99%"}, {"frequency_cm-1": 491, "symmetry": "B2g", "relative_intensity": null, "raman_active": true, "kinetic_energy": "O 98%"}, {"frequency_cm-1": 492, "symmetry": "Ag", "relative_intensity": null, "raman_active": true, "kinetic_energy": "O 99%"}, {"frequency_cm-1": 497, "symmetry": "B2u (∥ b)", "relative_intensity": 2, "raman_active": false, "kinetic_energy": "O 93%", "motion": "stretches Rh–O"}, {"frequency_cm-1": 507, "symmetry": "Au", "relative_intensity": null, "raman_active": false, "kinetic_energy": "O 88%"}, {"frequency_cm-1": 511, "symmetry": "B3u (∥ a)", "relative_intensity": 70, "raman_active": false, "kinetic_energy": "O 90%", "motion": "stretches Rh–O"}, {"frequency_cm-1": 528, "symmetry": "B1u (∥ c)", "relative_intensity": 20, "raman_active": false, "kinetic_energy": "O 93%", "motion": "stretches Rh–O"}, {"frequency_cm-1": 533, "symmetry": "Au", "relative_intensity": null, "raman_active": false, "kinetic_energy": "O 88%", "motion": "stretches Rh–O"}, {"frequency_cm-1": 536, "symmetry": "B2g", "relative_intensity": null, "raman_active": true, "kinetic_energy": "O 100%"}, {"frequency_cm-1": 546, "symmetry": "B1u (∥ c)", "relative_intensity": 39, "raman_active": false, "kinetic_energy": "O 85%"}, {"frequency_cm-1": 553, "symmetry": "B3u (∥ a)", "relative_intensity": 2, "raman_active": false, "kinetic_energy": "O 89%"}, {"frequency_cm-1": 554, "symmetry": "B2u (∥ b)", "relative_intensity": 8, "raman_active": false, "kinetic_energy": "O 88%", "motion": "stretches Rh–O"}, {"frequency_cm-1": 575, "symmetry": "Au", "relative_intensity": null, "raman_active": false, "kinetic_energy": "O 85%, Rh 15%", "motion": "stretches Rh–O"}, {"frequency_cm-1": 580, "symmetry": "B2u (∥ b)", "relative_intensity": 100, "raman_active": false, "kinetic_energy": "O 81%, Rh 19%", "motion": "stretches Rh–O"}, {"frequency_cm-1": 583, "symmetry": "B1u (∥ c)", "relative_intensity": 55, "raman_active": false, "kinetic_energy": "O 95%", "motion": "stretches Rh–O"}, {"frequency_cm-1": 583, "symmetry": "B1g", "relative_intensity": null, "raman_active": true, "kinetic_energy": "O 100%", "motion": "stretches Rh–O"}, {"frequency_cm-1": 585, "symmetry": "B3g", "relative_intensity": null, "raman_active": true, "kinetic_energy": "O 100%", "motion": "stretches Rh–O"}, {"frequency_cm-1": 589, "symmetry": "Ag", "relative_intensity": null, "raman_active": true, "kinetic_energy": "O 100%", "motion": "stretches Rh–O"}, {"frequency_cm-1": 593, "symmetry": "B2g", "relative_intensity": null, "raman_active": true, "kinetic_energy": "O 100%", "motion": "stretches Rh–O"}, {"frequency_cm-1": 595, "symmetry": "B3u (∥ a)", "relative_intensity": 71, "raman_active": false, "kinetic_energy": "O 87%", "motion": "stretches Rh–O"}, {"frequency_cm-1": 616, "symmetry": "B3g", "relative_intensity": null, "raman_active": true, "kinetic_energy": "O 100%", "motion": "stretches Rh–O"}, {"frequency_cm-1": 623, "symmetry": "B1g", "relative_intensity": null, "raman_active": true, "kinetic_energy": "O 100%", "motion": "stretches Rh–O"}]}, "structure": {"cell": {"a": 5.774, "b": 7.596, "c": 5.228}, "sites": [["Tb", "4c", 0.0844, 0.25, 0.4696], ["Rh", "4a", 0, 0, 0], ["O", "4c", 0.4519, 0.25, 0.6298], ["O", "8d", 0.191, 0.5599, 0.6772]], "relaxed_in": "r²SCAN", "starting_structure": "a measured one from the Crystallography Open Database"}, "ground_state": {"method": "r²SCAN", "program": "our DFT code", "energy_above_hull_meV_per_atom": 0, "magnetic_order_without_4f_moments": "none"}, "notes_on_the_results": {"notes": ["The Born charges, as means over directions and each element's atoms, are 4.12 for Tb, 1.95 for Rh and −2.02 for O. A line's dipole needn't follow from the mean Born charges, since their principal values run from 1.34 to 2.62 for Rh and from −3.23 to −0.86 for O."]}, "run_times": {"this_property": ["Our DFT code, r²SCAN DFPT Γ-point phonons, permittivity and Born charges with their ground state (20 atoms, 96 k-points, 384-point k-mesh for the field's response in a reduced basis): 11 min on 16 vCPUs (AMD EPYC)."]}}